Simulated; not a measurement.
{"formula": "CrRhTaO6", "space_group": "P4_2nm", "property": "band gap", "method": {"name": "HSE06, without phonons or spin–orbit coupling", "program": "dft", "known_error": "In our tests on 44 magnetic insulators of 3d metals, HSE06 missed the measured gap, mostly an edge of absorption, by 0.7 eV on average, and was usually too wide."}, "notes": ["HSE06 with spin–orbit coupling isn't set up here for magnets.", "Spin–orbit coupling, which is left out, may change this gap.", "An atomic sphere holds only a third to three quarters of a 4d or 5d ion's spin.", "The remaining notes are on the crystal's structure and ground state.", "The magnetic orders were compared without spin–orbit coupling, which is strong on Rh, and can change which is lowest.", "r²SCAN+U can choose the wrong magnetic order, or give one to a crystal that really has none."], "caution": "Some of these results are doubtful; see the notes after them.", "structure": {"cell": {"a": 4.608, "c": 9.058}, "sites": [["Cr", "2a", 0, 0, 0], ["Rh", "2a", 0, 0, 0.3349], ["Ta", "2a", 0, 0, 0.6646], ["O", "4c", 0.194, 0.194, 0.1652], ["O", "4c", 0.1962, 0.1962, 0.8338], ["O", "4c", 0.2021, 0.2021, 0.5051]], "relaxed_in": "r²SCAN+U (U = 1 eV on Cr)", "starting_structure": "a calculated one from the Alexandria database"}, "values": {"band_gap_eV": 0.75, "gap_type": "direct", "valence_top_at": "Γ", "conduction_bottom_at": "Γ", "least_direct_gap_eV": 0.75, "band_gap_with_spin_orbit_eV": null, "sizes_of_the_largest_moments_within_atomic_spheres_μB": {"Cr": 2.35, "Rh": 0.47}}, "ground_state": {"method": "r²SCAN+U", "program": "dft", "energy_above_hull_meV_per_atom": 38, "band_gap_eV": 0.0, "band_gap_with_spin_orbit_eV": 0.0, "magnetic_order": "ferrimagnetic"}, "notes_on_the_results": {"notes": ["Both edges belong to the majority spin.", "HSE06 can hold up moments and open a false gap in a compound of a 4d or 5d metal that is really a metal, as many ruthenates and molybdates are.", "The structure was relaxed as a metal's, since r²SCAN+U leaves it no gap.", "The remaining notes are on the crystal's structure and ground state.", "The crystal comes out as a metal with its U, which suits insulators: a U favours moments, and an order of charges or orbitals that would open a gap can be missed."]}, "run_times": {"this_property": ["HSE06 single point with band energies, 3 runs (18 atoms, 72 k-points, spin-polarised): from 2.0 min (bands at 3 k-points) to 2.7 min (bands at 11 k-points) on 16 vCPUs (Intel Xeon), summing to 7.3 min.", "PBEsol+U single point, 6 runs (18 atoms, 18 k-points, spin-polarised): 15 to 29 s each on 4 vCPUs (Intel Xeon), summing to 2.2 min.", "PBEsol+U search for the lowest filling of the orbitals (18 atoms, 18 k-points, spin-polarised, light settings): 34 s on 4 vCPUs (Intel Xeon).", "Together these used 2.1 vCPU-hours."]}}